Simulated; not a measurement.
{"material": "amorphous SiO₂/largely crystalline HfO₂ with an oxide layer of 75% Dy and 25% Sr", "family": "dipole layers between amorphous silica and largely crystalline hafnia", "design": {"dopant": "Dy", "codopant": "Sr", "share": 25}, "added_cations_1e14_per_cm2": {"Dy": 5.44, "Sr": 1.81}, "method": "Learned potentials made this structure. NEP89 quenched the two films, and PET-MAD relaxed them, and then, with every mass set to 25 u, melted the middle of the stack at 5000 K, held it at 3200 K for 4.5 ps, cooled it to 1400 K in 9 ps and then to 100 K, and relaxed it. r²SCAN in our DFT code at 500 eV (PAW, Γ point, dipole correction) then relaxed it for up to 12 steps, towards 0.12 eV/Å. Atoms tagged 0 stayed where the potentials put them, and those tagged 2 moved as one body. The undoped stacks' and crystalline oxides' values were calculated beforehand in our DFT code, with the same PAW files. A threshold shift is the vacuum step of a blank, which is the same stack with a layer of HfO₂, less this stack's. The learned potential is poor for open 4f shells, so it melted Y in place of Dy, and only the DFT relaxation tells the two apart. There Dy is trivalent, with its 4f electrons held in the core, so their levels are left out of the gap.", "check_against_measurements": "This method missed its check: for six elements, differences between mean shifts were 0.32 V off, where 0.25 was allowed and predicting no change gives 0.44. That supports a large change's direction, and not its size. The other quantities are unchecked. Measured with Dy alone, in other stacks: about −0.25 V from a 1 nm cap, of which an unknown share reached the interface (Van Elshocht et al., Journal of Vacuum Science and Technology B 27, 209, 2009). Measured with Sr alone, in other stacks: the most negative of five caps of unknown dose (Kirsch et al., Applied Physics Letters, 2008), whose shifts were 0.25 to 0.6 V in size (Sivasubramani et al., VLSI Symposium 2007).", "limits": "There is no silicon channel, gate metal or fixed charge, and the layer was put at the interface by hand. The potentials have no explicit long-range electrostatics. PET-MAD's energies favour large dipoles more than r²SCAN's do, so it probably exaggerates differences between layers. The slab's free faces can set its gap. The melt's height is fixed by an assumed volume for each oxide, which the added thickness mostly repeats.", "note": "This is one small glass. Its step scatters from glass to glass by 0.6 to 1.2 V, depending on the layer, so only the mean of many is a prediction. A state's shares are as our DFT code divides it among the atoms, and another division would give other shares.", "caution": "Some of these results are doubtful; see the notes after them.", "zero_of_the_shifts": "The blank only adds HfO₂ to HfO₂, which should shift nothing, yet its vacuum step lies 0.26 ± 0.05 V from that of the stack with no layer, for an unknown cause. So the zero of these shifts is unsure by about that much, and those from the blank were mostly more negative than the measured ones.", "threshold_shift_of_all_cells_V": {"mean": -0.654, "standard_error": 0.077, "cells": 128, "mean_from_the_stack_with_no_layer": -0.39}, "r2SCAN": {"vacuum_step_hafnia_less_silica_eV": -0.846, "slab_gap_eV": 4.294, "highest_filled_state_shares": {"Si": 0.03, "O": 0.95, "Hf": 0.01, "Dy": 0.01, "Sr": 0.0}, "lowest_empty_state_shares": {"Si": 0.12, "O": 0.65, "Hf": 0.14, "Dy": 0.04, "Sr": 0.06}, "threshold_shift_V": -0.698, "largest_force_left_eV_per_angstrom": 0.105, "dopants": {"Dy": {"effective_coordination_number": 5.67, "oxygen_bond_angstrom": 2.266, "share_of_its_oxygens_on_Si": 0.5, "share_of_its_oxygens_on_Hf": 0.67}, "Sr": {"effective_coordination_number": 4.13, "oxygen_bond_angstrom": 2.484, "share_of_its_oxygens_on_Si": 0.89, "share_of_its_oxygens_on_Hf": 0.22}}, "Si_O_Si_bridges": 41, "oxygens_on_one_Si": 15, "O_O_bonds": 0}, "structure_from_the_learned_potentials": {"cell_angstrom": [10.5, 10.5, 29.0], "elements": "Si O Si Si Si O O O O Si O O Si O O O O O Si O O Si O O Si Si O Si O Si O O O O Si O O Si O Si O O O Si Si O Si Si Si O Si O O O Si O O O O O O O O Si O O O O O Si O O Hf O Hf O O O O O O Hf O O O Hf Hf O Hf O O Hf Hf Hf O O Hf O Hf O O Hf Hf Hf O Hf O O O Hf O O Hf Hf Hf O O O O O O Hf O O Hf O O O O O O O O O O Hf O O Hf Hf O O O O Dy Sr O O Dy O O Dy O O O O Sr Dy O Dy Dy O O", "tags": "0000100111000100000111001101100111011011100001101100001110011011110010002212121222122121222221112111211221222211221221211221112222211111121111111111111111111111111", "positions_angstrom": [[8.664, 9.329, 6.195], [10.185, 8.838, 6.134], [7.684, 6.596, 6.048], [7.259, 2.282, 8.474], [8.623, 3.238, 14.26], [2.057, 10.131, 6.116], [5.978, 1.662, 7.681], [1.022, 7.622, 10.542], [4.484, 7.477, 12.139], [2.748, 2.357, 9.064], [9.453, 3.037, 5.202], [3.985, 9.291, 7.592], [4.941, 5.082, 6.222], [0.193, 10.084, 10.248], [10.035, 4.465, 7.451], [1.264, 8.725, 8.18], [8.048, 9.364, 7.715], [1.68, 3.224, 8.248], [7.469, 8.053, 8.515], [8.338, 8.336, 15.894], [3.831, 7.194, 9.564], [7.664, 7.033, 15.143], [6.226, 5.941, 5.705], [8.746, 0.332, 5.585], [5.218, 4.367, 9.17], [4.08, 6.448, 10.984], [8.416, 2.32, 7.359], [9.89, 6.131, 13.78], [4.129, 3.181, 9.309], [5.539, 1.998, 6.135], [4.389, 0.881, 5.864], [2.658, 5.664, 11.451], [0.304, 5.998, 12.437], [7.431, 1.107, 9.663], [3.386, 0.126, 6.906], [2.034, 2.151, 10.516], [0.565, 5.062, 9.904], [2.026, 5.938, 6.069], [8.402, 6.792, 13.674], [6.869, 10.134, 10.306], [6.737, 3.668, 9.18], [6.88, 1.986, 5.212], [7.811, 8.13, 5.447], [4.512, 8.522, 8.893], [0.859, 4.606, 8.365], [4.125, 1.421, 11.912], [2.524, 1.582, 11.94], [1.22, 8.806, 6.559], [1.106, 6.126, 11.016], [5.134, 5.23, 10.564], [9.922, 4.499, 5.822], [8.8, 5.603, 5.426], [1.813, 5.718, 7.67], [5.887, 7.891, 8.374], [5.788, 3.599, 15.19], [1.938, 0.127, 12.4], [7.715, 8.717, 10.016], [4.932, 5.23, 7.825], [3.539, 5.602, 5.603], [2.881, 9.429, 10.082], [2.007, 2.367, 13.297], [0.9, 5.006, 5.305], [5.318, 9.724, 9.868], [1.307, 9.078, 9.768], [9.032, 2.737, 15.75], [8.723, 2.209, 13.05], [4.967, 3.49, 5.911], [1.839, 7.519, 5.816], [6.148, 7.496, 14.954], [8.409, 1.913, 5.788], [7.998, 6.759, 7.663], [3.024, 1.074, 8.149], [6.356, 5.219, 22.273], [7.468, 3.469, 21.982], [5.227, 0.011, 19.65], [10.189, 10.467, 21.785], [9.728, 4.528, 14.163], [7.798, 1.72, 23.796], [6.21, 2.177, 15.789], [4.989, 1.716, 23.748], [10.188, 3.462, 21.78], [3.692, 10.466, 23.371], [7.125, 3.94, 14.183], [2.22, 10.466, 21.979], [7.469, 10.471, 21.983], [2.282, 8.502, 18.42], [1.104, 1.716, 22.261], [5.796, 5.225, 19.982], [1.106, 8.716, 22.264], [2.547, 8.717, 23.794], [2.547, 1.719, 23.787], [8.944, 3.466, 23.369], [1.106, 5.215, 22.262], [10.093, 3.309, 19.603], [0.981, 1.732, 20.082], [6.386, 10.487, 18.038], [6.357, 8.72, 22.271], [1.435, 10.382, 18.158], [10.066, 7.079, 19.686], [8.032, 5.801, 16.158], [4.94, 10.469, 21.788], [4.864, 7.116, 19.677], [10.26, 8.74, 16.216], [8.943, 10.469, 23.371], [7.8, 5.218, 23.798], [2.256, 1.915, 18.092], [10.241, 1.717, 23.741], [4.99, 5.218, 23.747], [2.218, 6.966, 21.98], [6.353, 1.72, 22.272], [6.229, 8.671, 20.148], [0.696, 3.168, 17.938], [3.692, 6.966, 23.372], [3.69, 3.466, 23.371], [10.227, 10.478, 19.466], [10.187, 6.965, 21.78], [4.99, 8.716, 23.744], [1.034, 8.609, 20.126], [2.547, 5.216, 23.793], [0.402, 5.226, 20.057], [6.173, 1.712, 20.25], [8.946, 6.967, 23.372], [7.8, 8.723, 23.798], [8.341, 6.575, 18.856], [4.946, 3.251, 19.617], [0.445, 7.557, 17.762], [4.939, 6.967, 21.788], [10.242, 5.215, 23.737], [4.939, 3.467, 21.789], [2.219, 3.468, 21.976], [10.242, 8.712, 23.74], [5.864, 6.99, 17.951], [9.027, 8.892, 19.828], [9.363, 10.03, 17.506], [3.824, 1.41, 19.291], [7.042, 5.233, 17.925], [3.458, 6.27, 14.678], [7.468, 6.97, 21.988], [2.205, 0.528, 14.537], [4.25, 7.96, 14.954], [3.838, 9.0, 19.509], [8.798, 4.1, 18.218], [3.433, 3.688, 18.335], [3.11, 6.593, 18.856], [2.631, 4.478, 13.845], [9.701, 0.083, 12.237], [3.231, 8.18, 16.629], [4.578, 3.581, 14.1], [10.213, 4.552, 16.479], [6.771, 10.434, 11.871], [0.086, 6.892, 15.022], [7.558, 8.645, 18.227], [8.998, 1.572, 19.309], [5.511, 4.78, 16.307], [6.362, 3.34, 18.28], [0.57, 9.992, 14.877], [6.292, 2.399, 12.272], [7.659, 1.77, 17.405], [2.596, 1.475, 16.187], [4.129, 9.682, 11.842], [3.416, 5.436, 16.944], [3.7, 9.719, 14.146], [1.806, 4.533, 15.814]]}, "structure_after_r2SCAN": {"cell_angstrom": [10.5, 10.5, 29.0], "elements": "Si O Si Si Si O O O O Si O O Si O O O O O Si O O Si O O Si Si O Si O Si O O O O Si O O Si O Si O O O Si Si O Si Si Si O Si O O O Si O O O O O O O O Si O O O O O Si O O Hf O Hf O O O O O O Hf O O O Hf Hf O Hf O O Hf Hf Hf O O Hf O Hf O O Hf Hf Hf O Hf O O O Hf O O Hf Hf Hf O O O O O O Hf O O Hf O O O O O O O O O O Hf O O Hf Hf O O O O Dy Sr O O Dy O O Dy O O O O Sr Dy O Dy Dy O O", "tags": "0000100111000100000111001101100111011011100001101100001110011011110010002212121222122121222221112111211221222211221221211221112222211111121111111111111111111111111", "positions_angstrom": [[8.664, 9.329, 6.195], [10.185, 8.838, 6.134], [7.684, 6.596, 6.048], [7.259, 2.282, 8.474], [8.935, 2.965, 14.139], [2.057, 10.131, 6.116], [5.978, 1.662, 7.681], [1.216, 7.58, 10.53], [4.593, 7.404, 12.187], [2.757, 2.36, 9.059], [9.453, 3.037, 5.202], [3.985, 9.291, 7.592], [4.941, 5.082, 6.222], [0.415, 10.059, 10.291], [10.035, 4.465, 7.451], [1.264, 8.725, 8.18], [8.048, 9.364, 7.715], [1.68, 3.224, 8.248], [7.469, 8.053, 8.515], [8.677, 8.055, 15.803], [3.947, 7.124, 9.585], [7.947, 6.77, 15.082], [6.226, 5.941, 5.705], [8.746, 0.332, 5.585], [5.24, 4.364, 9.163], [4.194, 6.394, 10.996], [8.416, 2.32, 7.359], [10.112, 5.876, 13.712], [4.128, 3.203, 9.292], [5.539, 1.998, 6.135], [4.389, 0.881, 5.864], [2.791, 5.575, 11.412], [0.447, 5.922, 12.35], [7.473, 1.121, 9.668], [3.386, 0.126, 6.906], [2.085, 2.096, 10.52], [0.609, 5.046, 9.898], [2.026, 5.938, 6.069], [8.634, 6.536, 13.596], [6.956, 10.118, 10.268], [6.755, 3.668, 9.158], [6.88, 1.986, 5.212], [7.811, 8.13, 5.447], [4.512, 8.522, 8.893], [0.859, 4.606, 8.365], [4.274, 1.406, 11.774], [2.669, 1.442, 11.875], [1.22, 8.806, 6.559], [1.257, 6.072, 10.977], [5.247, 5.188, 10.58], [9.922, 4.499, 5.822], [8.8, 5.603, 5.426], [1.813, 5.718, 7.67], [5.887, 7.891, 8.374], [6.135, 3.273, 15.108], [2.246, -0.079, 12.293], [7.788, 8.684, 10.009], [4.932, 5.23, 7.825], [3.539, 5.602, 5.603], [3.092, 9.318, 9.967], [2.152, 2.113, 13.287], [0.9, 5.006, 5.305], [5.429, 9.758, 9.778], [1.475, 9.029, 9.757], [9.408, 2.457, 15.606], [8.991, 1.945, 12.921], [4.967, 3.49, 5.911], [1.839, 7.519, 5.816], [6.438, 7.25, 14.882], [8.409, 1.913, 5.788], [7.998, 6.759, 7.663], [3.024, 1.074, 8.149], [6.818, 4.895, 22.098], [7.93, 3.146, 21.807], [5.668, -0.295, 19.485], [10.651, 10.143, 21.61], [10.025, 4.262, 14.018], [8.26, 1.396, 23.621], [6.604, 1.855, 15.668], [5.451, 1.393, 23.573], [10.65, 3.138, 21.606], [4.154, 10.143, 23.196], [7.44, 3.674, 14.086], [2.681, 10.142, 21.804], [7.931, 10.148, 21.808], [2.716, 8.204, 18.204], [1.566, 1.392, 22.087], [6.233, 4.912, 19.795], [1.568, 8.393, 22.089], [3.009, 8.394, 23.619], [3.009, 1.395, 23.612], [9.406, 3.143, 23.194], [1.568, 4.892, 22.088], [10.523, 2.995, 19.437], [1.443, 1.424, 19.9], [6.832, 10.179, 17.889], [6.819, 8.397, 22.096], [1.846, 10.069, 17.973], [10.524, 6.755, 19.519], [8.353, 5.512, 16.037], [5.402, 10.146, 21.613], [5.28, 6.822, 19.509], [10.621, 8.436, 16.094], [9.405, 10.145, 23.196], [8.262, 4.894, 23.624], [2.672, 1.637, 17.978], [10.703, 1.394, 23.566], [5.452, 4.894, 23.572], [2.68, 6.643, 21.806], [6.815, 1.396, 22.097], [6.663, 8.361, 19.985], [1.103, 2.877, 17.763], [4.154, 6.642, 23.198], [4.152, 3.143, 23.196], [10.665, 10.153, 19.308], [10.648, 6.642, 21.606], [5.452, 8.392, 23.569], [1.504, 8.289, 19.946], [3.009, 4.893, 23.618], [0.862, 4.904, 19.887], [6.62, 1.398, 20.08], [9.408, 6.643, 23.197], [8.262, 8.399, 23.623], [8.801, 6.246, 18.698], [5.369, 2.924, 19.452], [0.858, 7.256, 17.599], [5.401, 6.643, 21.613], [10.704, 4.891, 23.562], [5.401, 3.143, 21.614], [2.681, 3.145, 21.801], [10.704, 8.388, 23.565], [6.298, 6.695, 17.815], [9.483, 8.56, 19.684], [9.748, 9.736, 17.379], [4.265, 1.101, 19.129], [7.44, 4.918, 17.83], [3.878, 5.91, 14.515], [7.93, 6.646, 21.813], [2.503, 0.286, 14.458], [4.556, 7.672, 14.648], [4.294, 8.704, 19.251], [9.201, 3.774, 18.088], [3.846, 3.392, 18.184], [3.53, 6.308, 18.674], [2.968, 4.175, 13.73], [9.963, -0.185, 12.337], [3.568, 7.857, 16.365], [4.898, 3.242, 14.037], [10.575, 4.266, 16.346], [6.792, 10.338, 11.843], [0.358, 6.587, 14.949], [7.984, 8.328, 18.104], [9.447, 1.253, 19.179], [5.877, 4.456, 16.212], [6.781, 3.006, 18.124], [0.874, 9.703, 14.735], [6.515, 2.294, 12.164], [8.087, 1.439, 17.281], [2.985, 1.209, 16.073], [4.386, 9.664, 11.797], [3.818, 5.155, 16.78], [4.023, 9.553, 14.042], [2.159, 4.276, 15.67]]}, "notes_on_the_results": {"known_limit": "Where our DFT code holds a lanthanide's 4f shell in the core, it uses pslibrary's PAW files with an added f projector. That projector was set by agreement with VASP, so a repeat in VASP isn't wholly independent. "}, "run_times": ["melt and quench of 2 cells with the learned potential PET-MAD, 64 runs (163 atoms): 3,008 to 5,317 s each on 4 vCPUs (AMD EPYC, Intel Xeon).", "r²SCAN relaxation in our DFT code, 128 runs (163 atoms): 132 to 800 s each on 16 vCPUs (AMD EPYC, Intel Xeon).", "HSE06 single point in our DFT code, 4 runs (163 atoms): 485 to 1,202 s each on 16 vCPUs (AMD EPYC, Intel Xeon)."]}